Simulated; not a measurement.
{"formula": "Fe2B2O5", "space_group": "P-1", "property": "a calculation that gave no result", "of": "relaxed structure and ground state", "method": {"name": "r²SCAN", "program": "ABINIT 10.8.3", "in_general": "The crystal is relaxed with density functional theory in ABINIT, a plane-wave PAW code, using r²SCAN, a meta-GGA functional, with spin. DFT starts from a learned potential's guess (PET-MAD or PET-OMat) where that lies near the starting structure, and from the starting structure too where the guess goes far. A few collinear magnetic orders are tried wherever a moment survives, and the relaxation keeps the starting symmetry unless such an order lowers it. All this is at 0 K, for perfectly ordered crystals, without zero-point energy, spin–orbit coupling, a Hubbard U or long-range dispersion forces. ABINIT's PAW files are the JTH set, which was made with PBE."}, "notes": ["Its times may leave out other runs that it had begun."], "structure": {"relaxed_in": null, "starting_structure": "a calculated one from the Materials Project", "before_relaxation": {"space_group": "P-1", "cell": {"a": 3.212, "b": 6.18, "c": 9.302, "alpha": 104.31, "beta": 90.26, "gamma": 91.57}, "sites": [["Fe", "2i", 0.241, 0.363, 0.1009], ["Fe", "2i", 0.2489, 0.7955, 0.6412], ["B", "2i", 0.3022, 0.3229, 0.6447], ["B", "2i", 0.3427, 0.8731, 0.1682], ["O", "2i", 0.2337, 0.0867, 0.178], ["O", "2i", 0.2376, 0.2768, 0.4969], ["O", "2i", 0.2536, 0.527, 0.7396], ["O", "2i", 0.2562, 0.6892, 0.0566], ["O", "2i", 0.4327, 0.1441, 0.703]]}}, "notes_on_the_results": {"notes": ["It was stopped before it finished."]}, "run_times": {"this_calculation": ["The learned potential PET-OMat, first guess at the structure, which DFT may not use (18 atoms): 10 s on 4 vCPUs (AMD EPYC).", "ABINIT, r²SCAN single point (18 atoms, 30 k-points, spin-polarised, light settings): 26 min on 16 vCPUs (AMD EPYC).", "The learned potential PET-OMat, finite-difference Hessian to precondition DFT's relaxation (18 atoms): 15 s on 4 vCPUs (AMD EPYC).", "ABINIT, r²SCAN relaxation, unfinished (18 atoms, 120 k-points, spin-polarised): 8.0 h on 16 vCPUs (AMD EPYC).", "Together these used 135 vCPU-hours."]}}